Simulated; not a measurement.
{"formula": "MnPt2Te6", "space_group": "C2/m", "property": "one free layer's structure and bands, and the energy to peel it off the crystal", "method": {"name": "r²SCAN+rVV10, with HSE06 for the gap that is marked so", "program": "dft", "known_error": "Layers with moments or a Hubbard U are all but untested against measurement, and in our tests of r²SCAN+rVV10 on others its exfoliation energies lay within the wide scatter of measurements for three crystals and 35% under the one measurement for a fourth, the gaps of 11 monolayers were on average a fifth narrower than tunnelling spectra give on a substrate (which itself narrows them), and the ionisation energies of three dichalcogenides were within 0.15 eV of the usual values on a substrate, so that with the narrow gaps their affinities came out 0.4 to 0.6 eV too large, while wide-gap BN's ionisation energy was 1.5 eV too small. Those tests were all without HSE06."}, "notes": ["Here k is in the reciprocal vectors of the layer's cell.", "The layer's other figures leave out spin–orbit coupling.", "The free layer keeps the order of spins that it has within the crystal, and no other was tried.", "The shortest contact between the crystal's layers is Te–Te.", "The layer was relaxed with about 14 Å of vacuum between its images, keeping its symmetry, and wasn't tested for distortions or unstable vibrations. Its cell is converged to about 0.3% by its stress, with any steps made between relaxations in fixed cells.", "The space group and the ground state are the bulk crystal's, as are the sizes of the errors in the later notes, though their warnings about the method hold for the layer too.", "The remaining notes are on the crystal's structure and ground state.", "r²SCAN+rVV10 can give a metal moments that are too large, or that the real one lacks, and can choose the wrong order."], "caution": "Some of these results are doubtful; see the notes after them.", "values": {"exfoliation_energy_meV_per_Å2": 23.0, "exfoliation_energy_meV_per_atom": 103, "exfoliation_energy_from_a_better_stacking_meV_per_Å2": 26.5, "layer_band_gap_eV": 0.13, "layer_gap_is_direct": false, "layer_least_direct_gap_within_one_spin_eV": 0.39, "layer_valence_top_at": "Γ", "layer_conduction_bottom_at": "a point near k = (0.48, −0.24)", "layer_band_gap_hse06_eV": 0.16, "layer_band_gap_with_spin_orbit_eV": 0.0, "layer_ionisation_energy_eV": 4.71, "layer_electron_affinity_eV": 4.58, "layer_magnetic_order": "ferromagnetic", "layer_net_moment_μB_per_formula_unit": 3.0, "layer_thickness_between_outermost_nuclei_Å": 2.96, "layer_strain_when_freed_percent": {"least": -0.6, "greatest": -0.5}, "layer_spacing_in_the_crystal_Å": 6.03, "shortest_contact_between_layers_Å": 3.84}, "structure": {"free_layer": {"layer_group_in_its_standard_setting": "c2/m11", "cell": {"a": 3.934, "b": 10.372, "gamma": 100.93}, "columns": ["element", "x", "y", "height_Å", "moment_within_its_sphere_μB"], "atoms": [["Mn", 0.0, 0.0, 0.0, 3.5], ["Pt", 0.3335, 0.6669, -0.007, 0.01], ["Pt", 0.6665, 0.3331, 0.007, 0.01], ["Te", 0.4448, 0.8897, -1.478, -0.14], ["Te", 0.1118, 0.2235, -1.445, -0.08], ["Te", 0.7776, 0.5552, -1.417, 0.04], ["Te", 0.2224, 0.4449, 1.417, 0.04], ["Te", 0.8882, 0.7764, 1.445, -0.08], ["Te", 0.5552, 0.1103, 1.478, -0.14]], "relaxed_in": "r²SCAN+rVV10"}, "bulk_crystal": {"cell": {"a": 12.263, "b": 3.958, "c": 10.942, "beta": 113.1}, "sites": [["Mn", "2a", 0, 0, 0], ["Pt", "4i", 0.3343, 0, 0.6663], ["Te", "4i", 0.0044, 0, 0.252], ["Te", "4i", 0.3253, 0, 0.4181], ["Te", "4i", 0.3353, 0, 0.9133]], "relaxed_in": "r²SCAN+rVV10", "starting_structure": "a calculated one from the Alexandria database"}}, "ground_state": {"method": "r²SCAN+rVV10", "program": "dft", "energy_above_hull_meV_per_atom": 35, "magnetic_order": "ferromagnetic"}, "notes_on_the_results": {"notes": ["By an estimate from runs of rigid layers, the crystal would gain 3.5 meV/Å² by sliding its layers to another stacking.", "Where the edges lie is less sure than the gap, since other valleys may come close.", "In HSE06, by the DFT code, at the same positions and without spin–orbit coupling, the layer's gap is 0.16 eV. The crystal's gap in HSE06 is zero.", "In the DFT code's r²SCAN+rVV10, the layer's gap is none, or under 0.05 eV, with spin–orbit coupling and 0.13 eV without. The run with the coupling was started with the spins along the layer's normal. The coupling may have inverted the bands, which wasn't tested.", "r²SCAN can give a metal moments that the real one lacks, so the layer's may be false, and so may the gap that it has with them.", "The remaining notes are on the crystal's structure and ground state.", "Spin–orbit coupling takes the ground state's density of states at the Fermi level from 0.28 to 0.34 per eV per atom."]}, "run_times": {"this_property": ["r²SCAN+rVV10 single point, 10 runs (9 atoms, spin-polarised): from 32 s (84 k-points, cell with vacuum) to 98 s (924 k-points) on 16 vCPUs (AMD EPYC), summing to 13 min.", "r²SCAN+rVV10 single point (9 atoms, 24 k-points, spin-polarised, cell with vacuum): 30 s on 4 vCPUs (AMD EPYC).", "r²SCAN+rVV10 relaxation in a fixed cell, 4 runs (9 atoms, 84 k-points, spin-polarised, cell with vacuum): from 37 s (4 steps) to 48 s (5 steps) on 16 vCPUs (AMD EPYC), summing to 2.8 min.", "r²SCAN+rVV10 single point with band energies, 12 runs (9 atoms, spin-polarised): from 11 s (20 k-points, bands at 18 k-points) to 37 s (24 k-points, bands at 74 k-points, cell with vacuum) on 16 vCPUs (AMD EPYC), summing to 4.1 min.", "HSE06 single point with band energies, 6 runs (9 atoms, spin-polarised): from 43 s (12 k-points, bands at 4 k-points) to 63 s (100 k-points, bands at 6 k-points) on 32 vCPUs (AMD EPYC), summing to 5.3 min.", "HSE06 single point with band energies (9 atoms, 100 k-points, bands at 6 k-points, spin-polarised): 90 s on 16 vCPUs (AMD EPYC).", "PBEsol+U single point, 4 runs (9 atoms, spin-polarised): from 7 s (15 k-points) to 10 s (5 k-points, cell with vacuum) on 4 vCPUs (AMD EPYC), summing to 35 s.", "PBEsol+U search for the lowest filling of the orbitals, 2 runs (9 atoms, spin-polarised, light settings): 7 s (15 k-points) and 10 s (5 k-points, cell with vacuum) on 4 vCPUs (AMD EPYC).", "r²SCAN+rVV10+SOC single point with band energies (9 atoms, 20 k-points, bands at 18 k-points): 41 s on 16 vCPUs (AMD EPYC).", "Together these used 8.8 vCPU-hours."]}}